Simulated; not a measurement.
{"material": "CuZn(110) on Mo₅Si₃(101) (W₅Si₃ structure)", "family": "metal films on silicides and a germanide", "design": {"metal": "CuZn(110)", "substrate": "Mo5Si3(101)"}, "interface": "CuZn(110) on Mo₅Si₃(101) (W₅Si₃ structure)", "metal_structure": "caesium chloride", "model": "A clean film on a clean face, at 0 K. It is strained to a common cell with at least six of its atoms to a layer, and never to a smaller one or a multiple of that, even where the two lattices match, so it usually meets the face at many different sites. The work of adhesion is the work to part them, or twice the metal's surface energy if that is less. The contact angle follows from it by the Young–Dupré equation.", "method": "r²SCAN+rVV10 with PAW at 450 eV, in the DFT code. The learned potential PET-MAD searched for the face's reconstruction and the film's placing, and DFT relaxed the lowest that it found, with the ceramic's lower half held and the film's outer layers rigid. There is no dipole correction. Each material's crystal and surface energy, and an insulator's band edges, were calculated once beforehand, and aren't among this design's timed runs.", "check_against_measurements": {"summary": "No measurement of wetting was found for these crystals, so the values are unchecked. On insulating oxides and halides, the same method's changes were 0.73 J/m² off, against 0.84 for predicting none.", "properties": {}}, "warnings": ["To fit the cell, the film is strained by over 7% in one direction, far more than a thick film would hold. The work to part is that strained film's, while the metal's surface energy, which sets the contact angle and caps the work of adhesion, is the unstrained one.", "The film is perfectly ordered, and none of its elements is let gather at a face. Its contact angle is only formal."], "work_of_adhesion_J_per_m2": 3.17, "work_to_part_J_per_m2": 3.17, "work_to_part_before_sides_relax_J_per_m2": 3.62, "work_to_part_by_PET_MAD_J_per_m2": 2.65, "given_back_as_sides_relax_J_per_m2": {"film": 0.33, "ceramic": 0.12}, "contact_angle_degrees": 15, "metal_surface_energy_J_per_m2": 1.61, "ceramic_surface_energy_mean_of_both_faces_J_per_m2": 2.74, "first_layer_above_highest_ceramic_atom_angstrom": 1.8, "first_layer_to_nearest_ceramic_atom": {"Cu–Mo": {"least_angstrom": 2.4, "mean_angstrom": 2.72, "film_atoms": 9, "film_atoms_near_the_least": 3, "near_means_within_angstrom": 0.35}, "Cu–Si": {"least_angstrom": 2.38, "mean_angstrom": 2.84, "film_atoms": 9, "film_atoms_near_the_least": 6, "near_means_within_angstrom": 0.35}, "Zn–Mo": {"least_angstrom": 2.46, "mean_angstrom": 2.77, "film_atoms": 9, "film_atoms_near_the_least": 6, "near_means_within_angstrom": 0.35}, "Zn–Si": {"least_angstrom": 2.51, "mean_angstrom": 2.96, "film_atoms": 9, "film_atoms_near_the_least": 6, "near_means_within_angstrom": 0.35}}, "in_the_top_angstrom_of_a_cell_of_the_bare_face": "4 Mo and 3 Si", "area_angstrom2": 103.9, "film_principal_strains": [0.0485, -0.0782], "angle_as_laid_between_film_shortest_in_plane_bond_and_face_shortest_repeat_degrees": 0.0, "k_mesh": [4, 2, 1], "crystals": ["Mo₅Si₃ is indexed in I4/mcm, with a = 9.626 Å, c = 4.884 Å, as DFT relaxed it. It started from the Crystallography Open Database's entry 1537674, which PET-MAD relaxed first.", "CuZn is indexed in Pm-3m, with a = 2.906 Å, as DFT relaxed it. It started from the Crystallography Open Database's entry 9008814, which PET-MAD relaxed first."], "structure_relaxed_by_PET_MAD": {"cell_angstrom": [[7.231, 0.0, 0.0], [-1.649, 14.369, 0.0], [0.0, 0.0, 26.7]], "elements": ["Mo", "Mo", "Si", "Si", "Mo", "Mo", "Mo", "Mo", "Si", "Si", "Mo", "Mo", "Si", "Si", "Mo", "Mo", "Mo", "Mo", "Si", "Si", "Mo", "Mo", "Mo", "Mo", "Si", "Si", "Mo", "Mo", "Si", "Si", "Mo", "Mo", "Mo", "Mo", "Si", "Si", "Mo", "Mo", "Mo", "Mo", "Si", "Si", "Mo", "Mo", "Si", "Si", "Mo", "Mo", "Mo", "Mo", "Si", "Si", "Mo", "Mo", "Mo", "Mo", "Si", "Si", "Mo", "Mo", "Si", "Si", "Mo", "Mo", "Zn", "Zn", "Zn", "Zn", "Zn", "Zn", "Zn", "Zn", "Zn", "Cu", "Cu", "Cu", "Cu", "Cu", "Cu", "Cu", "Cu", "Cu", "Zn", "Zn", "Zn", "Zn", "Zn", "Zn", "Zn", "Zn", "Zn", "Cu", "Cu", "Cu", "Cu", "Cu", "Cu", "Cu", "Cu", "Cu", "Zn", "Zn", "Zn", "Zn", "Zn", "Zn", "Zn", "Zn", "Zn", "Cu", "Cu", "Cu", "Cu", "Cu", "Cu", "Cu", "Cu", "Cu", "Zn", "Zn", "Zn", "Zn", "Zn", "Zn", "Zn", "Zn", "Zn", "Cu", "Cu", "Cu", "Cu", "Cu", "Cu", "Cu", "Cu", "Cu"], "positions_angstrom": [[0.215, 2.797, 5.5], [-0.61, 9.981, 5.5], [3.582, 5.387, 5.701], [2.758, 12.571, 5.701], [5.658, 6.907, 6.023], [4.833, 14.091, 6.023], [1.06, 5.315, 5.846], [0.235, 12.499, 5.846], [5.086, 1.884, 5.702], [4.262, 9.068, 5.702], [2.802, 2.996, 6.24], [1.978, 10.18, 6.24], [1.584, 0.743, 6.118], [0.76, 7.928, 6.118], [5.663, 4.274, 6.687], [4.839, 11.458, 6.687], [3.82, 0.226, 7.247], [2.996, 7.41, 7.247], [0.738, 3.684, 7.829], [-0.086, 10.868, 7.829], [6.723, 1.484, 7.934], [5.898, 8.668, 7.934], [0.332, 6.184, 8.036], [-0.492, 13.368, 8.036], [4.383, 2.569, 8.097], [3.559, 9.754, 8.097], [2.993, 4.809, 8.265], [2.168, 11.994, 8.265], [4.981, 6.298, 8.513], [4.156, 13.482, 8.513], [2.007, 1.771, 8.852], [1.182, 8.956, 8.852], [5.881, 4.123, 9.504], [5.057, 11.303, 9.498], [2.077, 6.8, 9.91], [1.256, 13.983, 9.916], [4.916, 1.114, 10.123], [4.084, 8.298, 10.12], [-0.489, 6.9, 10.324], [-1.312, 14.097, 10.31], [3.506, 3.307, 10.28], [2.678, 10.488, 10.285], [1.193, 4.424, 10.392], [0.369, 11.609, 10.39], [-0.057, 2.224, 10.613], [-0.887, 9.409, 10.615], [4.073, 5.712, 11.023], [3.256, 12.89, 11.01], [2.216, 1.622, 11.742], [1.381, 8.827, 11.748], [6.257, 5.162, 12.228], [5.481, 12.301, 12.09], [5.068, 2.888, 12.205], [4.224, 10.075, 12.218], [6.789, 0.475, 12.559], [5.916, 7.686, 12.543], [2.812, 4.074, 12.561], [1.998, 11.294, 12.586], [1.401, 6.182, 12.483], [0.572, 13.372, 12.505], [4.31, 0.442, 12.712], [3.445, 7.651, 12.758], [0.4, 3.207, 12.973], [-0.398, 10.402, 13.004], [5.683, 1.783, 14.718], [7.574, 3.388, 15.434], [4.79, 6.532, 14.857], [9.573, 4.887, 14.9], [7.345, 8.207, 14.67], [4.306, 11.323, 14.733], [9.496, 9.694, 14.524], [6.299, 13.008, 14.678], [10.375, 0.069, 14.949], [5.524, -0.637, 14.845], [8.243, 1.116, 14.61], [5.127, 4.12, 14.719], [10.392, 2.53, 14.367], [7.105, 5.726, 14.568], [4.829, 8.963, 14.72], [9.633, 7.277, 14.92], [6.737, 10.582, 15.408], [8.744, 12.021, 14.873], [6.709, 0.382, 16.873], [8.995, 1.936, 16.957], [6.09, 5.145, 16.934], [11.06, 3.536, 16.829], [8.272, 6.729, 16.932], [5.392, 9.908, 17.163], [10.605, 8.333, 16.943], [7.834, 11.572, 17.194], [10.004, 13.112, 16.992], [11.448, 1.155, 16.914], [6.184, 2.728, 17.19], [10.787, 5.932, 16.973], [8.661, 4.386, 17.233], [5.881, 7.583, 16.915], [10.203, 10.731, 16.854], [8.133, 9.142, 16.931], [5.262, 12.328, 16.925], [9.067, -0.441, 16.986], [5.471, 1.606, 19.145], [7.698, 3.203, 19.145], [4.921, 6.396, 19.145], [9.925, 4.8, 19.145], [7.148, 7.992, 19.145], [4.371, 11.186, 19.145], [9.376, 9.589, 19.145], [6.599, 12.782, 19.145], [10.475, 0.01, 19.145], [5.746, -0.788, 19.145], [7.973, 0.808, 19.145], [5.196, 4.001, 19.145], [10.2, 2.405, 19.145], [7.423, 5.598, 19.145], [4.646, 8.791, 19.145], [9.65, 7.194, 19.145], [6.873, 10.387, 19.145], [9.101, 11.984, 19.145], [6.859, 0.01, 21.2], [9.086, 1.606, 21.2], [6.31, 4.8, 21.2], [11.314, 3.203, 21.2], [8.537, 6.396, 21.2], [5.76, 9.589, 21.2], [10.764, 7.993, 21.2], [7.987, 11.186, 21.2], [10.214, 12.782, 21.2], [11.588, 0.808, 21.2], [6.584, 2.405, 21.2], [11.039, 5.598, 21.2], [8.812, 4.001, 21.2], [6.035, 7.194, 21.2], [10.489, 10.387, 21.2], [8.262, 8.791, 21.2], [5.485, 11.984, 21.2], [9.361, -0.788, 21.2]]}, "structure_relaxed_by_DFT": {"cell_angstrom": [[7.231, 0.0, 0.0], [-1.649, 14.369, 0.0], [0.0, 0.0, 26.7]], "elements": ["Mo", "Mo", "Si", "Si", "Mo", "Mo", "Mo", "Mo", "Si", "Si", "Mo", "Mo", "Si", "Si", "Mo", "Mo", "Mo", "Mo", "Si", "Si", "Mo", "Mo", "Mo", "Mo", "Si", "Si", "Mo", "Mo", "Si", "Si", "Mo", "Mo", "Mo", "Mo", "Si", "Si", "Mo", "Mo", "Mo", "Mo", "Si", "Si", "Mo", "Mo", "Si", "Si", "Mo", "Mo", "Mo", "Mo", "Si", "Si", "Mo", "Mo", "Mo", "Mo", "Si", "Si", "Mo", "Mo", "Si", "Si", "Mo", "Mo", "Zn", "Zn", "Zn", "Zn", "Zn", "Zn", "Zn", "Zn", "Zn", "Cu", "Cu", "Cu", "Cu", "Cu", "Cu", "Cu", "Cu", "Cu", "Zn", "Zn", "Zn", "Zn", "Zn", "Zn", "Zn", "Zn", "Zn", "Cu", "Cu", "Cu", "Cu", "Cu", "Cu", "Cu", "Cu", "Cu", "Zn", "Zn", "Zn", "Zn", "Zn", "Zn", "Zn", "Zn", "Zn", "Cu", "Cu", "Cu", "Cu", "Cu", "Cu", "Cu", "Cu", "Cu", "Zn", "Zn", "Zn", "Zn", "Zn", "Zn", "Zn", "Zn", "Zn", "Cu", "Cu", "Cu", "Cu", "Cu", "Cu", "Cu", "Cu", "Cu"], "positions_angstrom": [[0.215, 2.797, 5.5], [-0.61, 9.981, 5.5], [3.582, 5.387, 5.701], [2.758, 12.571, 5.701], [5.658, 6.907, 6.023], [4.833, 14.091, 6.023], [1.06, 5.315, 5.846], [0.235, 12.499, 5.846], [5.086, 1.884, 5.702], [4.262, 9.068, 5.702], [2.802, 2.996, 6.24], [1.978, 10.18, 6.24], [1.584, 0.743, 6.118], [0.76, 7.928, 6.118], [5.663, 4.274, 6.687], [4.839, 11.458, 6.687], [3.82, 0.226, 7.247], [2.996, 7.41, 7.247], [0.738, 3.684, 7.829], [-0.086, 10.868, 7.829], [6.723, 1.484, 7.934], [5.898, 8.668, 7.934], [0.332, 6.184, 8.036], [-0.492, 13.368, 8.036], [4.383, 2.569, 8.097], [3.559, 9.754, 8.097], [2.993, 4.809, 8.265], [2.168, 11.994, 8.265], [4.981, 6.298, 8.513], [4.156, 13.482, 8.513], [2.007, 1.771, 8.852], [1.182, 8.956, 8.852], [5.874, 4.115, 9.515], [5.05, 11.297, 9.508], [2.055, 6.792, 9.88], [1.231, 13.975, 9.893], [4.888, 1.092, 10.114], [4.056, 8.279, 10.119], [-0.494, 6.896, 10.326], [-1.315, 14.088, 10.315], [3.489, 3.302, 10.273], [2.662, 10.486, 10.279], [1.167, 4.407, 10.393], [0.35, 11.587, 10.396], [-0.083, 2.206, 10.596], [-0.917, 9.398, 10.607], [4.044, 5.696, 11.014], [3.226, 12.876, 11.01], [2.21, 1.61, 11.733], [1.373, 8.813, 11.743], [6.25, 5.168, 12.205], [5.465, 12.314, 12.102], [5.054, 2.896, 12.203], [4.206, 10.092, 12.212], [6.769, 0.495, 12.557], [5.923, 7.692, 12.551], [2.802, 4.066, 12.554], [1.974, 11.281, 12.58], [1.416, 6.194, 12.454], [0.579, 13.382, 12.48], [4.307, 0.448, 12.734], [3.458, 7.659, 12.76], [0.375, 3.21, 12.947], [-0.428, 10.393, 12.984], [5.645, 1.784, 14.736], [7.536, 3.465, 15.396], [4.748, 6.529, 14.836], [9.581, 4.896, 14.878], [7.301, 8.24, 14.704], [4.285, 11.322, 14.725], [9.477, 9.699, 14.539], [6.255, 13.059, 14.644], [10.312, 0.09, 14.93], [5.437, -0.654, 14.725], [8.199, 1.156, 14.619], [5.134, 4.124, 14.665], [10.365, 2.542, 14.358], [7.09, 5.778, 14.514], [4.799, 8.964, 14.715], [9.571, 7.274, 14.858], [6.71, 10.655, 15.368], [8.746, 12.042, 14.839], [6.678, 0.368, 16.782], [8.962, 1.96, 16.903], [6.073, 5.143, 16.887], [11.063, 3.55, 16.788], [8.25, 6.748, 16.885], [5.388, 9.897, 17.108], [10.568, 8.338, 16.873], [7.831, 11.592, 17.152], [9.996, 13.127, 16.932], [11.42, 1.167, 16.87], [6.195, 2.72, 17.148], [10.775, 5.948, 16.952], [8.657, 4.407, 17.192], [5.848, 7.57, 16.88], [10.197, 10.744, 16.864], [8.091, 9.167, 16.904], [5.246, 12.324, 16.902], [9.044, -0.422, 16.963], [5.477, 1.598, 19.083], [7.704, 3.194, 19.083], [4.927, 6.388, 19.083], [9.931, 4.791, 19.083], [7.154, 7.984, 19.083], [4.378, 11.177, 19.083], [9.382, 9.581, 19.083], [6.605, 12.774, 19.083], [10.481, 0.002, 19.083], [5.752, -0.797, 19.083], [7.979, 0.8, 19.083], [5.202, 3.993, 19.083], [10.206, 2.396, 19.083], [7.429, 5.589, 19.083], [4.652, 8.782, 19.083], [9.656, 7.186, 19.083], [6.88, 10.379, 19.083], [9.107, 11.975, 19.083], [6.865, 0.002, 21.138], [9.092, 1.598, 21.138], [6.316, 4.791, 21.138], [11.32, 3.194, 21.138], [8.543, 6.388, 21.138], [5.766, 9.581, 21.138], [10.77, 7.984, 21.138], [7.993, 11.177, 21.138], [10.22, 12.774, 21.138], [11.595, 0.8, 21.138], [6.59, 2.396, 21.138], [11.045, 5.589, 21.138], [8.818, 3.993, 21.138], [6.041, 7.186, 21.138], [10.495, 10.379, 21.138], [8.268, 8.782, 21.138], [5.491, 11.975, 21.138], [9.367, -0.797, 21.138]]}, "run_times": ["search of a film's placings with PET-MAD (136 atoms): 224 s on 16 vCPUs (AMD EPYC).", "r²SCAN+rVV10 relaxation of a slab, 5 runs (64 to 136 atoms): 48 to 1,677 s each on 16 vCPUs (AMD EPYC, Intel Xeon)."]}